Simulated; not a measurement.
{"series": "decomposition of an adsorbed fragment, as the crystal changes (reaction: SiH₂Cl* → SiH₂* + Cl*; face: (001)-2×1; cover of the other sites: none; site: the two atoms of one dimer; other atom's group: Cl; strain: strained by +1.5% in its plane)", "what_changes": "the crystal", "about": "These values are gathered from the members' own records, and the series may have further members that aren't given here. A pair of members is compared in the methods that have both. The methods disagree on it if two put it in opposite orders, each by more than any stated margin, and it's otherwise too close to tell if one is within that margin. Signs are counted likewise. A percentage is null where the mean size is within the margin. Agreement between methods doesn't show that they're right.", "quantities": [{"quantity": "the barrier from the lowest earlier minimum on the surface to the saddle, in eV", "methods_and_checks": ["Plane-wave PAW DFT on slabs in the DFT code, with no zero-point terms. A learned potential proposed the structures, r²SCAN+rVV10 converged them, and any other method is a single point on those. This sort of step missed our check against measurements. Against a barrier that we estimated from the measured lifetime of SiH₃ on Si(001) and an assumed prefactor, with zero-point terms added and the lowest of our mechanisms, r²SCAN+rVV10 was 0.34 eV too low (36% of its size). On the same structures the error was 0.34 eV (37%) in HSE06-D3(BJ), 0.53 eV (56%) in rev-vdW-DF2, 0.40 eV (43%) in RPBE. RPBE has no dispersion term, so can put a state that dispersion binds, as it does a large adsorbed molecule, far too high. The methods' agreement is therefore also counted without it."], "members": [{"member": "Ge, at the two atoms of one dimer (Ge–SiH₂Cl and Ge–Cl)", "note": "Its own record lists a doubt. ", "r²SCAN+rVV10": 1.12, "HSE06-D3(BJ)": 1.18, "rev-vdW-DF2": 0.99, "RPBE": 1.2}, {"member": "Si, at the two atoms of one dimer (Si–SiH₂Cl and Si–Cl)", "note": "Its own record lists a doubt.", "r²SCAN+rVV10": 0.67, "HSE06-D3(BJ)": 0.69, "rev-vdW-DF2": 0.58, "RPBE": 0.78}], "agreement": {"margin": 0.03, "all methods but RPBE": {"on_each_member's_sign": {"agree": 2, "disagree": 0}, "on_each_pair's_order": {"agree": 1, "disagree": 0}}, "all methods": {"on_each_member's_sign": {"agree": 2, "disagree": 0}, "on_each_pair's_order": {"agree": 1, "disagree": 0}}, "HSE06-D3(BJ) against r²SCAN+rVV10": {"on_each_member's_sign": {"agree": 2, "disagree": 0}, "on_each_pair's_order": {"agree": 1, "disagree": 0}, "mean_difference": 0.04, "mean_absolute_difference_as_percent_of_the_mean_size": 4.5, "mean_absolute_difference_in_changes_between_members_as_percent_of_their_mean_size": 8.9}, "rev-vdW-DF2 against r²SCAN+rVV10": {"on_each_member's_sign": {"agree": 2, "disagree": 0}, "on_each_pair's_order": {"agree": 1, "disagree": 0}, "mean_difference": -0.11, "mean_absolute_difference_as_percent_of_the_mean_size": 12.3, "mean_absolute_difference_in_changes_between_members_as_percent_of_their_mean_size": 8.9}, "RPBE against r²SCAN+rVV10": {"on_each_member's_sign": {"agree": 2, "disagree": 0}, "on_each_pair's_order": {"agree": 1, "disagree": 0}, "mean_difference": 0.095, "mean_absolute_difference_as_percent_of_the_mean_size": 10.6, "mean_absolute_difference_in_changes_between_members_as_percent_of_their_mean_size": 6.7}}}, {"quantity": "the largest rise on the whole way from the reactants to the products, any desorption included, in eV", "methods_and_checks": ["Plane-wave PAW DFT on slabs in the DFT code, with no zero-point terms. A learned potential proposed the structures, r²SCAN+rVV10 converged them, and any other method is a single point on those. This sort of step missed our check against measurements. Against a barrier that we estimated from the measured lifetime of SiH₃ on Si(001) and an assumed prefactor, with zero-point terms added and the lowest of our mechanisms, r²SCAN+rVV10 was 0.34 eV too low (36% of its size). On the same structures the error was 0.34 eV (37%) in HSE06-D3(BJ), 0.53 eV (56%) in rev-vdW-DF2, 0.40 eV (43%) in RPBE. RPBE has no dispersion term, so can put a state that dispersion binds, as it does a large adsorbed molecule, far too high. The methods' agreement is therefore also counted without it."], "members": [{"member": "Ge, at the two atoms of one dimer (Ge–SiH₂Cl and Ge–Cl)", "note": "Its own record lists a doubt. ", "r²SCAN+rVV10": 1.12, "HSE06-D3(BJ)": 1.18, "rev-vdW-DF2": 0.99, "RPBE": 1.2}, {"member": "Si, at the two atoms of one dimer (Si–SiH₂Cl and Si–Cl)", "note": "Its own record lists a doubt.", "r²SCAN+rVV10": 0.67, "HSE06-D3(BJ)": 0.69, "rev-vdW-DF2": 0.58, "RPBE": 0.78}], "agreement": {"margin": 0.03, "all methods but RPBE": {"on_each_member's_sign": {"agree": 2, "disagree": 0}, "on_each_pair's_order": {"agree": 1, "disagree": 0}}, "all methods": {"on_each_member's_sign": {"agree": 2, "disagree": 0}, "on_each_pair's_order": {"agree": 1, "disagree": 0}}, "HSE06-D3(BJ) against r²SCAN+rVV10": {"on_each_member's_sign": {"agree": 2, "disagree": 0}, "on_each_pair's_order": {"agree": 1, "disagree": 0}, "mean_difference": 0.04, "mean_absolute_difference_as_percent_of_the_mean_size": 4.5, "mean_absolute_difference_in_changes_between_members_as_percent_of_their_mean_size": 8.9}, "rev-vdW-DF2 against r²SCAN+rVV10": {"on_each_member's_sign": {"agree": 2, "disagree": 0}, "on_each_pair's_order": {"agree": 1, "disagree": 0}, "mean_difference": -0.11, "mean_absolute_difference_as_percent_of_the_mean_size": 12.3, "mean_absolute_difference_in_changes_between_members_as_percent_of_their_mean_size": 8.9}, "RPBE against r²SCAN+rVV10": {"on_each_member's_sign": {"agree": 2, "disagree": 0}, "on_each_pair's_order": {"agree": 1, "disagree": 0}, "mean_difference": 0.095, "mean_absolute_difference_as_percent_of_the_mean_size": 10.6, "mean_absolute_difference_in_changes_between_members_as_percent_of_their_mean_size": 6.7}}}, {"quantity": "the reaction energy, in eV", "methods_and_checks": ["Plane-wave PAW DFT on slabs in the DFT code, with no zero-point terms. A learned potential proposed the structures, r²SCAN+rVV10 converged them, and any other method is a single point on those. This sort of step missed our check against measurements. Against a barrier that we estimated from the measured lifetime of SiH₃ on Si(001) and an assumed prefactor, with zero-point terms added and the lowest of our mechanisms, r²SCAN+rVV10 was 0.34 eV too low (36% of its size). On the same structures the error was 0.34 eV (37%) in HSE06-D3(BJ), 0.53 eV (56%) in rev-vdW-DF2, 0.40 eV (43%) in RPBE. RPBE has no dispersion term, so can put a state that dispersion binds, as it does a large adsorbed molecule, far too high. The methods' agreement is therefore also counted without it."], "members": [{"member": "Ge, at the two atoms of one dimer (Ge–SiH₂Cl and Ge–Cl)", "note": "Its own record lists a doubt.", "r²SCAN+rVV10": 0.05, "HSE06-D3(BJ)": 0.12, "rev-vdW-DF2": 0.16, "RPBE": 0.18}, {"member": "Si, at the two atoms of one dimer (Si–SiH₂Cl and Si–Cl)", "note": "Its own record lists a doubt.", "r²SCAN+rVV10": -0.76, "HSE06-D3(BJ)": -0.69, "rev-vdW-DF2": -0.65, "RPBE": -0.65}], "agreement": {"margin": 0.03, "all methods but RPBE": {"on_each_member's_sign": {"agree": 2, "disagree": 0}, "on_each_pair's_order": {"agree": 1, "disagree": 0}}, "all methods": {"on_each_member's_sign": {"agree": 2, "disagree": 0}, "on_each_pair's_order": {"agree": 1, "disagree": 0}}, "HSE06-D3(BJ) against r²SCAN+rVV10": {"on_each_member's_sign": {"agree": 2, "disagree": 0}, "on_each_pair's_order": {"agree": 1, "disagree": 0}, "mean_difference": 0.07, "mean_absolute_difference_as_percent_of_the_mean_size": 17.3, "mean_absolute_difference_in_changes_between_members_as_percent_of_their_mean_size": 0.0}, "rev-vdW-DF2 against r²SCAN+rVV10": {"on_each_member's_sign": {"agree": 2, "disagree": 0}, "on_each_pair's_order": {"agree": 1, "disagree": 0}, "mean_difference": 0.11, "mean_absolute_difference_as_percent_of_the_mean_size": 27.2, "mean_absolute_difference_in_changes_between_members_as_percent_of_their_mean_size": 0.0}, "RPBE against r²SCAN+rVV10": {"on_each_member's_sign": {"agree": 2, "disagree": 0}, "on_each_pair's_order": {"agree": 1, "disagree": 0}, "mean_difference": 0.12, "mean_absolute_difference_as_percent_of_the_mean_size": 29.6, "mean_absolute_difference_in_changes_between_members_as_percent_of_their_mean_size": 2.5}}}]}